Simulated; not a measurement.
{"material": "monolayer BiOBr on Al(100)", "family": "contacts to monolayer semiconductors", "design": {"channel": "BiOBr", "contact": "Al", "face": "(100)"}, "system": "monolayer BiOBr on Al(100)", "channel": "BiOBr", "contact": "Al", "contact_structure": "fcc", "contact_face": "(100)", "method": "One unstrained sheet on a slab of the contact, relaxed in r²SCAN+rVV10 by our DFT code, with 0.1 eV of Gaussian smearing, from a structure that the learned potential PET-MAD had chosen and relaxed. The Fermi level and the electrostatic potential are from r²SCAN+rVV10 single points in our DFT code. The work of separation is from r²SCAN+rVV10 single points on the whole and its two parts, in our DFT code. The free sheet's HSE06 band edges, from our DFT code, with spin–orbit shifts from HSE06 runs with and without the coupling in our DFT code, are placed by the electrostatic potential at the sheet's innermost atoms. The values are the cells' weighted mean. The check against measurements used spin–orbit shifts from r²SCAN+rVV10 in VASP, and wasn't repeated with the shifts that are used here.", "check_against_measurements": {"summary": "Against published spectra of 18 monolayers on clean conductors (such as those of Bruix et al.), hole barriers were 0.20 eV off (root mean square, and 0.64 at worst), and the change from one channel to another 0.13 eV off, while three monolayer transistors' electron barriers (Xing et al. and Liu et al.) were 0.16 to 0.63 eV under the calculated ones. The change from one contact to another is much less sure: in those spectra it was 0.23 eV off, no better than predicting no change (0.20), and in devices, mostly of thicker flakes that were calculated as one sheet, it was 0.34 eV off against 0.42, a gain that rests on one laboratory's series, with only 5 of 14 large calculated changes measured at half their size or more. One more measured contact gave no result, as its relaxation didn't settle. A later comparison, with one spectrum each of MoSSe, WSSe, PtTe₂, phosphorene, arsenene and PbI₂ (such as that of Sakano et al.), was worse: their hole barriers were 0.38 eV off (0.73 for phosphorene), and a change of channel 0.41 eV, against 0.73 for predicting none. Beyond those, only the dichalcogenides of Mo and W, PtSe₂, InSe and GaSe were compared. The other properties, the metallic compounds and most of the other contacts weren't.", "properties": {"electron barrier": {"bar": "missed, with an error of 0.23 eV in a change of contact in spectra, against 0.20 for predicting no change, though it met the bar in devices and, over all the spectra, for a change of channel", "least_change_taken_as_resolved": "0.45 eV"}, "hole barrier": {"bar": "missed, with an error of 0.23 eV in a change of contact in spectra, against 0.20 for predicting no change, though it met the bar in devices and, over all the spectra, for a change of channel", "least_change_taken_as_resolved": "0.45 eV"}}, "failed": {"a barrier's change between two contacts, against spectra": "an error in a change of 0.23 eV, against a bar of 0.40 and 0.20 for predicting no change, though it beat that against devices"}}, "limits": "This is an ideal, clean and static contact to an undoped sheet, unlike a metal that is evaporated straight onto one. The free sheet's edges are moved rigidly, which leaves out the contact's screening of the gap and the mixing of their states. Barriers read from transistors can be far lower. Only pure Fe, Co and Ni have spin, and no charge density wave is looked for, though a contact's free top layer can relax into one. The sheet can shift one thin slab's work function by up to about 0.3 eV.", "caution": "Some of these results are doubtful; see the notes after them.", "definitions": "The electron barrier is the sheet's conduction edge less the Fermi level, and the hole barrier the Fermi level less its valence edge. The spacing is between the two facing planes of atoms. The work of separation parts the two without letting either relax.", "free_sheet": {"structure": "matlockite type", "lattice_A": [3.898, 3.898], "ionisation_energy_eV": 7.879, "electron_affinity_eV": 4.886}, "values": {"electron_barrier_eV": -0.411, "hole_barrier_eV": 3.404, "work_function_of_slab_underside_eV": 4.311, "vacuum_level_change_on_adding_sheet_eV": 0.185, "rigid_work_of_separation_J_per_m2": 0.268, "spacing_between_outer_planes_A": 3.495}, "cells": [{"contact_thickness": "5 planes", "contact_strains": [-0.0226, -0.0226], "area_A2": 15.2, "weight": 0.5, "values": {"electron_barrier_eV": -0.392, "hole_barrier_eV": 3.386, "work_function_of_slab_underside_eV": 4.372, "vacuum_level_change_on_adding_sheet_eV": 0.145, "rigid_work_of_separation_J_per_m2": 0.26, "spacing_between_outer_planes_A": 3.519}, "largest_force_eV_per_A": 0.006, "structure_from_learned_potential": {"cell_A": [[3.898, 0.0, 0.0], [0.0, 3.898, 0.0], [0.0, 0.0, 31.099]], "symbols": ["Bi", "Br", "Bi", "O", "O", "Br", "Al", "Al", "Al", "Al", "Al", "Al", "Al", "Al", "Al", "Al"], "positions_A": [[-0.002, 0.009, 22.507], [1.948, 1.957, 24.1], [1.946, 1.957, 20.012], [-0.002, 1.957, 21.233], [1.947, 0.008, 21.233], [-0.001, 0.007, 18.347], [1.951, 1.95, 15.254], [0.004, 0.001, 15.346], [0.0, 1.949, 13.223], [1.949, 3.898, 13.223], [1.949, 1.949, 11.15], [0.0, 0.0, 11.15], [0.0, 1.949, 9.07], [1.949, 0.0, 9.07], [1.949, 1.949, 7.0], [0.0, 3.898, 7.0]]}, "structure_after_dft": {"cell_A": [[3.898, 0.0, 0.0], [0.0, 3.898, 0.0], [0.0, 0.0, 31.099]], "symbols": ["Bi", "Br", "Bi", "O", "O", "Br", "Al", "Al", "Al", "Al", "Al", "Al", "Al", "Al", "Al", "Al"], "positions_A": [[-0.006, 0.006, 22.716], [1.944, 1.956, 24.302], [1.944, 1.956, 20.218], [-0.006, 1.956, 21.46], [1.944, 0.006, 21.46], [-0.006, 0.006, 18.608], [1.949, 1.949, 15.085], [-0.0, -0.0, 15.095], [0.0, 1.949, 13.062], [1.949, 3.898, 13.062], [1.949, 1.949, 11.004], [0.0, 0.0, 11.004], [0.0, 1.949, 8.946], [1.949, 0.0, 8.946], [1.949, 1.949, 6.921], [0.0, 3.898, 6.921]]}}, {"contact_thickness": "6 planes", "contact_strains": [-0.0226, -0.0226], "area_A2": 15.2, "weight": 0.5, "values": {"electron_barrier_eV": -0.429, "hole_barrier_eV": 3.422, "work_function_of_slab_underside_eV": 4.25, "vacuum_level_change_on_adding_sheet_eV": 0.226, "rigid_work_of_separation_J_per_m2": 0.277, "spacing_between_outer_planes_A": 3.471}, "largest_force_eV_per_A": 0.003, "structure_from_learned_potential": {"cell_A": [[3.898, 0.0, 0.0], [0.0, 3.898, 0.0], [0.0, 0.0, 33.134]], "symbols": ["Bi", "Br", "Bi", "O", "O", "Br", "Al", "Al", "Al", "Al", "Al", "Al", "Al", "Al", "Al", "Al", "Al", "Al"], "positions_A": [[1.941, 1.957, 24.538], [3.893, 3.905, 26.134], [3.89, 3.906, 22.042], [1.942, 3.906, 23.263], [3.891, 1.956, 23.263], [1.944, 1.956, 20.377], [1.954, 1.952, 17.38], [0.001, 0.002, 17.29], [0.0, 1.949, 15.258], [1.949, 3.898, 15.258], [1.949, 1.949, 13.199], [0.0, 0.0, 13.199], [0.0, 1.949, 11.135], [1.949, 0.0, 11.135], [1.949, 1.949, 9.069], [0.0, 3.898, 9.069], [0.0, 1.949, 7.0], [1.949, 0.0, 7.0]]}, "structure_after_dft": {"cell_A": [[3.898, 0.0, 0.0], [0.0, 3.898, 0.0], [0.0, 0.0, 33.134]], "symbols": ["Bi", "Br", "Bi", "O", "O", "Br", "Al", "Al", "Al", "Al", "Al", "Al", "Al", "Al", "Al", "Al", "Al", "Al"], "positions_A": [[1.94, 1.956, 24.737], [3.889, 3.905, 26.32], [3.889, 3.905, 22.24], [1.94, 3.905, 23.48], [3.889, 1.956, 23.48], [1.94, 1.956, 20.626], [1.949, 1.949, 17.162], [-0.0, 0.0, 17.146], [0.0, 1.949, 15.104], [1.949, 3.898, 15.104], [1.949, 1.949, 13.07], [0.0, 0.0, 13.07], [0.0, 1.949, 11.044], [1.949, 0.0, 11.044], [1.949, 1.949, 9.013], [0.0, 3.898, 9.013], [0.0, 1.949, 6.969], [1.949, 0.0, 6.969]]}}], "notes_on_the_results": {"notes": ["in the slab's own method the sheet's conduction edge lies at −0.23 eV from the Fermi level, so with 0.1 eV of smearing electrons enter that band and hold the Fermi level there; the electron barrier uses HSE06's edge with its spin–orbit shift, which lies at −0.18 eV from that one", "a negative electron barrier means that there is none, and its size is overstated, by up to 0.18 eV, since in the slab's own method, which has no spin–orbit coupling, that band begins to fill so much later"]}, "run_times": ["starting structure from the learned potential PET-MAD, 2 runs (16 to 18 atoms): 24 to 25 s each on 16 vCPUs (AMD EPYC).", "r²SCAN+rVV10 relaxation in our DFT code, 2 runs (16 to 18 atoms): 46 to 50 s each on 16 vCPUs (AMD EPYC).", "r²SCAN+rVV10 single point in our DFT code, 2 runs (16 to 18 atoms): 39 to 42 s each on 16 vCPUs (AMD EPYC, Intel Xeon).", "r²SCAN+rVV10 single points on the whole and its two parts in our DFT code, 2 runs (16 to 18 atoms): 30 to 31 s each on 16 vCPUs (AMD EPYC).", "HSE06 run on the free sheet of BiOBr for its spin–orbit shifts, without the coupling, started from r²SCAN, in our DFT code (6 atoms): 557 s on 16 vCPUs (Intel Xeon).", "HSE06 run on the free sheet of BiOBr for its spin–orbit shifts, with the coupling, started from r²SCAN, in our DFT code (6 atoms): 3,389 s on 16 vCPUs (Intel Xeon)."]}